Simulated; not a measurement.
{"formula": "LuYO3", "space_group": "C2", "property": "surface energy and band edges", "of": {"face": "(2 1 -1)", "terminations": ["3 O, with 3 O at 0.27 Å and 3 O at 0.39 Å beneath it as cut", "3 O, with 6 O at 0.32 Å beneath it as cut"]}, "method": {"name": "r²SCAN on a slab, with HSE06 for the band edges that are marked so", "program": "dft", "known_error": "In our tests on ten faces, ionisation energies were on average 0.4 eV off in HSE06 and 0.8 in r²SCAN, and up to 1.1 and 1.7 too low (MgO), and seven faces' affinities 0.3 and 0.4 eV off on average, and up to 0.9 and 1.2; the surface energy is untested."}, "notes": ["The band edges are the crystal's own, and leave out the face's states in the gap, which either side may hold.", "The cut breaks 6.3 Lu–O (2.20 to 2.32 Å) and 6.3 Y–O (2.22 to 2.33 Å) bonds per nm², for the two new faces together.", "The slab's two sides differ, so its energy and stress are their means, and any pair of numbers is in the order of the terminations.", "The slab is bare and stoichiometric. A learned potential (PET-OMat) chose its cut and starting positions, from which r²SCAN relaxed it, with its middle held. A reconstruction may have been missed.", "The remaining notes are on the crystal's structure and ground state.", "The gap in r²SCAN is typically 20 to 30% too narrow, by our tests."], "values": {"mean_surface_energy_J_per_m2": 1.11, "ionisation_energy_eV": [6.05, 6.05], "electron_affinity_eV": [1.64, 1.64], "ionisation_energy_hse06_eV": [6.9, 6.91], "electron_affinity_hse06_eV": [1.33, 1.34], "filled_surface_states_above_valence_top_eV": 0.48, "empty_surface_states_below_conduction_bottom_eV": 0.5, "mean_tensile_surface_stress_averaged_over_directions_N_per_m": 1.0, "outer_atoms_move_out_from_slab_middle_A": [{"O": -0.07}, {"O": -0.08}]}, "structure": {"cell": {"a": 14.822, "b": 10.485, "c": 10.481, "beta": 135}, "sites": [["Lu", "2a", 0, 0, 0], ["Lu", "2a", 0, 0.4987, 0], ["Lu", "4c", 0.2181, 0.4671, 0.9683], ["Lu", "4c", 0.249, 0.2171, 0.2156], ["Lu", "4c", 0.2491, 0.717, 0.2806], ["Y", "2b", 0, 0.4357, 0.5], ["Y", "2b", 0, 0.9343, 0.5], ["Y", "4c", 0.0009, 0.217, 0.7515], ["Y", "4c", 0.0024, 0.7175, 0.7549], ["Y", "4c", 0.2187, 0.9671, 0.4684], ["O", "4c", 0.0994, 0.3477, 0.9925], ["O", "4c", 0.0989, 0.8472, 0.2039], ["O", "4c", 0.101, 0.0886, 0.4936], ["O", "4c", 0.1016, 0.5882, 0.7109], ["O", "4c", 0.1278, 0.5756, 0.2768], ["O", "4c", 0.1299, 0.3566, 0.4793], ["O", "4c", 0.1302, 0.0733, 0.9791], ["O", "4c", 0.1323, 0.8589, 0.785], ["O", "4c", 0.1407, 0.1195, 0.2578], ["O", "4c", 0.1422, 0.8123, 0.5228], ["O", "4c", 0.1442, 0.616, 0.0255], ["O", "4c", 0.1454, 0.316, 0.7663]], "relaxed_in": "r²SCAN", "starting_structure": "a guess, made by putting other elements into another crystal's structure, and relaxing or resizing it with learned potentials", "slab": {"atoms": 240, "thickness_A": 18.2, "surface_cell": {"a": 14.83, "b": 14.83, "gamma": 60.0}}}, "ground_state": {"method": "r²SCAN", "program": "dft", "energy_above_hull_meV_per_atom": 3, "magnetic_order": "none"}, "run_times": {"this_property": ["The learned potential PET-OMat, first guess at the structure, which DFT may not use (40 atoms): 11 s on 4 vCPUs (AMD EPYC).", "The learned potential PET-OMat, screening and relaxations of candidate slabs, 4 runs: from 73 s (at most 128 atoms, 1 face) to 9.0 min (at most 128 atoms, 12 faces) on 16 vCPUs (AMD EPYC), summing to 17 min.", "r²SCAN single point, 23 runs: from 15 s (80 atoms, 4 k-points, cell with vacuum) to 4.9 min (240 atoms, 4 k-points, cell with vacuum) on 16 vCPUs (AMD EPYC), summing to 33 min.", "r²SCAN relaxation in a fixed cell, 10 runs (4 k-points, cell with vacuum): from 44 s (80 atoms, 6 steps) to 7.3 min (240 atoms, 6 steps) on 16 vCPUs (AMD EPYC), summing to 19 min.", "r²SCAN single point with band energies, 5 runs (bands at 14 k-points, cell with vacuum): from 3.0 min (120 atoms, 9 k-points) to 18 min (240 atoms, 4 k-points) on 16 vCPUs (AMD EPYC), summing to 32 min.", "r²SCAN single point with band energies, 2 runs (40 atoms, bands at 1 k-point): 15 s (2×2×2 k-mesh) and 37 s (16 k-points) on 4 vCPUs (AMD EPYC).", "HSE06 single point (40 atoms, 2×2×2 k-mesh): 38 s on 16 vCPUs (AMD EPYC).", "HSE06 single point, 5 runs (cell with vacuum): from 1.7 min (80 atoms, 4 k-points) to 3.5 min (160 atoms, 1 k-point) on 16 vCPUs (AMD EPYC), summing to 14 min.", "Together these used 31 vCPU-hours.", "These runs were for 5 cuts of its faces together."]}}